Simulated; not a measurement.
{"formula": "SrBiO2I", "space_group": "Cmcm", "property": "effective masses", "method": {"name": "r²SCAN without spin–orbit coupling or phonons, as the bare bands' conductivity masses, averaged over each edge's carriers at 300 K", "program": "The DFT code and BoltzTraP2 26.3.1", "known_error": "Without spin–orbit coupling, masses in compounds of Tl, Pb, Bi, Po or At can be far off, and in our tests on two lead chalcogenides were about four times the measured ones or more."}, "notes": ["A carrier's mass is the harmonic mean over directions.", "The distance to the next band is the least at one k-point, among the states within 0.1 eV of the edge.", "Spin–orbit coupling on its heavy atoms can change the masses markedly.", "Coordinates of k are in the reciprocal axes of the conventional cell.", "The remaining notes are on the crystal's structure and ground state.", "With spin–orbit coupling a gap in r²SCAN is usually too narrow, so it needn't be nearer the real one than the gap without."], "caution": "Some of these results are doubtful; see the notes after them.", "structure": {"cell": {"a": 5.906, "b": 13.7, "c": 5.765}, "sites": [["Sr", "4c", 0, 0.093, 0.25], ["Bi", "4c", 0, 0.427, 0.25], ["O", "8e", 0.27, 0, 0], ["I", "4c", 0, 0.7558, 0.25]], "relaxed_in": "r²SCAN", "starting_structure": "a measured one from the Crystallography Open Database"}, "values": {"electron_mass_mₑ": 0.57, "electron_masses_by_direction_mₑ": {"along c": 0.37, "along a": 0.45, "along b": 3.0}, "electron_density_of_states_mass_mₑ": 0.9, "effective_density_of_conduction_states_at_300_K_per_cm3": 2.1e+19, "conduction_bottom_at": "zone-boundary point k = (0, 1, 0)", "distance_to_the_next_conduction_band_eV": 0.49, "hole_mass_mₑ": 2.2, "hole_masses_by_direction_mₑ": {"along a": 1.2, "along c": 2.9, "along b": 6.2}, "hole_density_of_states_mass_mₑ": 3.7, "effective_density_of_valence_states_at_300_K_per_cm3": 1.8e+20, "valence_top_at": "near k = (0.57, 0.06, 0)", "distance_to_the_next_valence_band_eV": 0.42}, "ground_state": {"method": "r²SCAN", "program": "dft", "energy_above_hull_meV_per_atom": 0, "magnetic_order": "none"}, "notes_on_the_results": {"notes": ["With spin–orbit coupling the conduction bottom is at Γ, so the electrons' masses may differ from these.", "The remaining notes are on the crystal's structure and ground state.", "Without spin–orbit coupling, a wide gap in r²SCAN of an oxide of Bi is typically within about 10% of the measured edge of absorption."]}, "run_times": {"this_property": ["r²SCAN single point with band energies, 3 runs (10 atoms, 36 k-points): from 6 s (bands at 1 k-point) to 14 s (bands at 78 k-points) on 4 vCPUs (AMD EPYC), summing to 33 s.", "r²SCAN single point with band energies, 4 runs (10 atoms, 36 k-points): from 7 s (bands at 320 k-points) to 19 s (bands at 246 k-points) on 16 vCPUs (AMD EPYC), summing to 43 s.", "BoltzTraP2, band interpolation and Boltzmann transport (10 atoms, 6 bands, 590 irreducible k-points): 17 s on 4 vCPUs (Intel Xeon).", "Together these used 15 vCPU-minutes."]}}